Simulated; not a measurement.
{"material": "amorphous Ta₅₈La₄₂ oxide", "family": "optical oxide films and glasses", "design": {"base": "Ta", "second": "La", "second_percent": 42, "third": null, "third_percent": 0, "fourth": null, "fourth_percent": 0}, "nominal_atomic_percent": {"La": 13.64, "O": 67.53, "Ta": 18.83}, "method": "One cell of this glass, which learned potentials quenched from the melt and DFT then relaxed. One cell's values scatter about the glass's. Springs kept the hot anions from pairing. So fast a quench leaves more disorder than a real glass has, and the composition may really crystallise or unmix. VASP then calculated the cells in r²SCAN+rVV10 at one k-point, without spin. A cell counts as relaxed if no force is over 0.15 eV/Å. A learned potential proposes how the ions follow a strain or a field, and directions in which it slides are pinned. That can leave one cell's modulus a fifth too high. The moduli are Voigt's averages, an upper bound. Neighbours are counted within 1.32 times the cation's usual distance to its three nearest anions, and their means are over the cations. The mean bond length averages each kind of bond's median. The formation energy is from the elements' crystals and molecules, whose runs had their own cutoff and k-meshes, with no correction. The electrons' responses are plain r²SCAN's. The spectrum is of independent electrons on a finer mesh, with the empty bands raised by HSE06's shift. Tauc's line is fitted where α is 30,000 to 200,000 per cm, and no gap is given where it ends well below the cells' lowest transitions. The index is at 633 nm, from ε∞ in a finite field, with that spectrum's dispersion.", "check_against_measurements": {"summary": "Against measurements on dense films and bulk glasses of oxides and oxynitrides, this method's mean error, and its root-mean-square error in a change, were: density 1% low and 5% (45 cases); Young's modulus 18% low and 21% (29 cases); index 1% high and 3% (34 cases); dielectric constant κ 3% low and 37% (76 cases); Tauc gap 13% low and 23% (31 cases, and 1 with no value). Over amorphous materials of all sorts, they were 1% high and 2% for 50 bond lengths, and 1% high and 13% for 53 coordination numbers. No formation energy or thermal conductivity was compared.", "properties": {"density": {"bar": "met", "least_change_taken_as_resolved": "12%"}, "Young's modulus": {"bar": "missed, with an error in a change of 21% (23% among films), against a bar of 11% and 64% for predicting no change", "least_change_taken_as_resolved": "26%"}, "refractive index": {"bar": "missed, with an error in a change of 4.1% among films, against a bar of 3.5% and 19% for predicting no change", "least_change_taken_as_resolved": "7%"}, "dielectric constant κ": {"bar": "missed, with an error in a change of 37% (45% among films), against a bar of 15% and 90% for predicting no change", "least_change_taken_as_resolved": "57%"}, "Tauc gap": {"bar": "missed, with an error in a change of 23%, against a bar of 9% and 39% for predicting no change", "least_change_taken_as_resolved": "26%"}, "mean bond length": {"bar": "missed, with an error in a change of 2.7% among films, against a bar of 2% and 22% for predicting no change", "least_change_taken_as_resolved": "4%"}, "mean coordination number": {"bar": "missed, with an error in a change of 13% (15% among films), against a bar of 10% and 69% for predicting no change", "least_change_taken_as_resolved": "17%"}}}, "known_limit": "In the comparison with measurements, five of nine films with much La or Zr had a calculated κ of 1.6 to 1.8 times the measured one, though two of LaLuO₃ had a third too little. So a rise in κ that comes from adding either may not be real.", "atoms_in_the_cell": {"La": 14, "O": 66, "Ta": 18}, "density_g_per_cm3": 7.143, "youngs_modulus_gpa": 77.537, "mean_coordination": 6.406, "mean_bond_length_angstrom": 2.232, "formation_energy_ev_per_atom": -3.373, "static_dielectric_constant": 19.033, "refractive_index": 2.047, "tauc_gap_ev": 5.004, "bulk_modulus_gpa": 83.892, "shear_modulus_gpa": 28.804, "electronic_dielectric_constant": 4.046, "hse06_gap_between_levels_at_gamma_ev": 4.6, "failures": [], "structure_from_the_learned_potential": {"cubic_cell_side_angstrom": 11.44, "positions_angstrom": {"La": [[1.942, 2.886, 2.9], [7.383, 0.567, 0.916], [4.474, 1.758, 8.749], [1.104, 10.863, 8.14], [8.841, 1.081, 8.122], [10.602, 5.73, 0.793], [0.357, 10.831, 4.004], [0.358, 6.766, 7.419], [3.637, 4.83, 11.219], [5.096, 8.709, 0.057], [9.05, 5.845, 4.746], [1.251, 8.456, 11.217], [6.0, 8.793, 6.535], [3.74, 5.211, 5.687]], "O": [[6.571, 8.284, 2.044], [8.607, 10.184, 10.284], [1.537, 9.932, 5.871], [1.818, 7.041, 5.444], [8.058, 6.938, 9.569], [0.092, 9.948, 1.621], [2.538, 5.356, 3.499], [2.727, 1.572, 1.044], [10.24, 10.791, 7.176], [8.41, 1.812, 5.83], [8.731, 9.926, 1.613], [6.082, 1.011, 4.958], [8.464, 2.911, 1.327], [9.364, 5.929, 7.195], [0.688, 4.372, 7.602], [0.203, 1.182, 5.781], [9.521, 3.704, 3.884], [6.867, 5.195, 2.945], [0.035, 1.462, 3.078], [4.383, 3.632, 9.744], [5.247, 0.474, 10.943], [5.636, 3.575, 4.395], [3.16, 6.227, 7.819], [10.146, 8.157, 11.175], [4.766, 3.307, 6.819], [1.467, 3.659, 10.493], [5.194, 8.578, 9.166], [8.11, 8.676, 7.734], [6.265, 3.792, 0.556], [8.756, 7.198, 2.54], [0.023, 10.467, 10.319], [7.362, 4.341, 9.265], [2.303, 1.55, 7.552], [1.229, 6.757, 1.448], [7.859, 8.172, 4.924], [11.114, 6.12, 3.592], [4.32, 10.055, 4.676], [11.017, 2.26, 8.36], [11.26, 3.717, 1.734], [5.868, 1.64, 2.448], [8.284, 5.57, 0.386], [7.81, 1.845, 10.337], [2.016, 8.662, 3.476], [3.216, 0.968, 3.753], [9.373, 10.215, 4.431], [6.611, 1.678, 7.664], [7.735, 10.648, 6.315], [4.058, 3.895, 2.051], [9.884, 0.783, 0.69], [9.867, 3.832, 10.536], [5.544, 6.464, 0.572], [10.52, 8.548, 8.337], [3.321, 7.239, 10.555], [3.645, 9.017, 7.115], [11.42, 5.863, 9.751], [7.455, 4.332, 6.471], [8.684, 1.053, 3.143], [6.239, 6.559, 7.266], [6.833, 10.486, 3.541], [4.719, 10.821, 1.834], [3.051, 9.74, 0.287], [2.765, 0.26, 9.855], [4.411, 7.448, 5.16], [10.446, 7.961, 5.717], [1.952, 3.446, 5.348], [1.731, 8.551, 8.839]], "Ta": [[9.971, 2.544, 2.54], [10.279, 10.477, 0.36], [2.936, 8.727, 5.236], [7.69, 5.741, 8.031], [3.492, 0.182, 0.138], [4.793, 0.094, 3.563], [3.492, 7.813, 8.686], [1.017, 2.532, 6.697], [1.383, 6.765, 3.379], [9.136, 8.493, 9.576], [7.115, 6.404, 1.577], [6.403, 2.807, 6.117], [8.036, 8.995, 3.146], [7.939, 3.592, 10.953], [0.053, 3.954, 9.435], [7.944, 0.357, 4.75], [5.768, 3.507, 2.468], [9.358, 9.308, 6.42]]}}, "structure_relaxed_by_dft": {"cubic_cell_side_angstrom": 11.331, "positions_angstrom": {"La": [[1.931, 2.878, 2.869], [7.229, 0.508, 0.84], [4.444, 1.788, 8.653], [1.104, 10.836, 8.025], [8.763, 0.964, 8.153], [10.479, 5.691, 0.894], [0.382, 10.722, 4.005], [0.392, 6.682, 7.373], [3.643, 4.734, 11.229], [4.986, 8.625, 0.086], [8.937, 5.688, 4.697], [1.196, 8.347, 11.017], [5.942, 8.72, 6.34], [3.81, 5.176, 5.601]], "O": [[6.575, 8.268, 1.963], [8.423, 10.212, 10.074], [1.574, 9.848, 5.827], [1.836, 6.918, 5.349], [7.764, 7.025, 9.699], [0.166, 9.982, 1.58], [2.582, 5.295, 3.349], [2.699, 1.633, 1.0], [10.183, 10.632, 7.041], [8.356, 1.785, 5.82], [8.681, 9.899, 1.569], [6.017, 0.936, 4.979], [8.067, 2.873, 1.442], [9.272, 5.922, 7.154], [0.56, 4.328, 7.547], [0.203, 1.172, 5.734], [9.381, 3.608, 3.788], [6.846, 5.227, 2.955], [0.015, 1.434, 3.057], [4.346, 3.672, 9.614], [5.189, 0.456, 10.799], [5.87, 3.46, 4.336], [3.046, 6.1, 7.695], [10.001, 8.197, 11.109], [4.754, 3.266, 6.709], [1.466, 3.618, 10.445], [5.12, 8.56, 9.117], [7.99, 8.245, 7.601], [6.101, 3.887, 0.441], [8.748, 7.144, 2.481], [11.264, 10.438, 10.139], [7.359, 4.468, 9.164], [2.324, 1.59, 7.447], [1.219, 6.721, 1.395], [7.846, 8.013, 4.88], [11.018, 5.95, 3.497], [4.284, 9.968, 4.662], [10.943, 2.165, 8.348], [11.123, 3.628, 1.668], [5.844, 1.523, 2.443], [8.214, 5.5, 0.383], [7.692, 1.853, 10.231], [1.956, 8.591, 3.413], [3.139, 0.924, 3.713], [9.303, 10.058, 4.388], [6.599, 1.666, 7.666], [7.716, 10.463, 6.359], [4.196, 3.747, 2.148], [9.796, 0.925, 0.716], [9.756, 3.74, 10.541], [5.394, 6.42, 0.65], [10.338, 8.449, 8.238], [3.258, 7.128, 10.45], [3.653, 8.823, 6.989], [11.298, 5.826, 9.725], [7.377, 4.427, 6.444], [8.587, 0.977, 3.154], [5.956, 6.497, 7.223], [6.764, 10.301, 3.592], [4.677, 10.675, 1.789], [2.912, 9.677, 0.292], [2.718, 0.288, 9.732], [4.422, 7.367, 4.944], [10.475, 7.872, 5.586], [1.927, 3.48, 5.286], [1.751, 8.468, 8.694]], "Ta": [[9.834, 2.433, 2.433], [10.211, 10.482, 0.378], [2.924, 8.621, 5.14], [7.569, 5.951, 7.972], [3.43, 0.199, 0.128], [4.757, 0.101, 3.524], [3.497, 7.668, 8.582], [0.993, 2.554, 6.633], [1.377, 6.67, 3.332], [8.961, 8.472, 9.54], [7.036, 6.385, 1.54], [6.455, 2.815, 6.1], [8.054, 8.902, 3.117], [7.791, 3.624, 10.815], [0.021, 3.893, 9.425], [7.874, 0.3, 4.763], [5.962, 3.41, 2.413], [9.316, 9.08, 6.39]]}}, "run_times": ["melt and quench on the learned potential PET-MAD-S 1.6, 4 runs (98 to 99 atoms): 5,166 to 6,455 s each on 4 vCPUs (Intel Xeon).", "r²SCAN+rVV10 relaxation in VASP, 6 runs (98 to 99 atoms): 537 to 20,572 s each on 16 vCPUs (AMD EPYC, Intel Xeon).", "r²SCAN response to a field in VASP, 4 runs (98 to 99 atoms): 1,926 to 3,980 s each on 16 vCPUs (AMD EPYC).", "r²SCAN+rVV10 force constants in VASP, 4 runs (98 to 99 atoms): 919 to 1,114 s each on 16 vCPUs (AMD EPYC, Intel Xeon).", "r²SCAN+rVV10 elastic constants in VASP, 6 runs (98 to 99 atoms): 1,177 to 3,956 s each on 16 vCPUs (AMD EPYC, Intel Xeon).", "HSE06 levels in VASP, 4 runs (98 to 99 atoms): 301 to 461 s each on 16 vCPUs (AMD EPYC).", "r²SCAN optical spectrum in VASP, 4 runs (98 to 99 atoms): 917 to 1,857 s each on 16 vCPUs (AMD EPYC, Intel Xeon).", "melt and quench on the learned potential PET-MAD-S 1.6 (with VASP's single points, to correct its pressure), 2 runs (98 atoms): 5,837 to 5,846 s each on 4 vCPUs (AMD EPYC)."]}